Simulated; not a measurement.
{"formula": "Mg2Pd3Zn2", "space_group": "Cmmm", "property": "Bader charges", "method": {"name": "r²SCAN, with Bader's analysis of the density", "program": "our DFT code", "known_error": "In our tests on over 100 crystals, our DFT code's and VASP's mean charges of an element differed by 0.01 e in the median, and by about 0.3 e at most, in perchlorates, where our DFT code's match a calculation with all the electrons."}, "notes": ["Sites are numbered by element in the order of the structure's list, and are given only where an element's atoms differ by 0.05 e or more.", "A Bader charge is not an oxidation state: in a salt it's usually smaller, and in an alloy it also counts how the atoms share the space.", "Our own script averages the atoms' charges, and gives any maximum of the density on a bond between two like atoms of a non-metal or metalloid to those atoms.", "Electrons between the atoms, as in an electride, count as an atom's unless the density has a maximum there."], "values": {"mean_charges_e": {"Mg": 1.58, "Pd": -1.22, "Zn": 0.25}, "charges_of_unlike_sites_e": {"Pd1": -1.59, "Pd2": -1.03}, "mean_basin_volumes_Å3": {"Mg": 5.5, "Pd": 22.8, "Zn": 14.6}}, "structure": {"cell": {"a": 2.944, "b": 24.69, "c": 2.984}, "sites": [["Mg", "4i", 0, 0.071, 0], ["Pd", "2c", 0.5, 0, 0.5], ["Pd", "4j", 0, 0.357, 0.5], ["Zn", "4i", 0, 0.2065, 0]], "relaxed_in": "r²SCAN", "starting_structure": "a calculated one from the Alexandria database"}, "ground_state": {"method": "r²SCAN", "program": "our DFT code", "energy_above_hull_meV_per_atom": 82, "magnetic_order": "none"}, "run_times": {"this_property": ["Our DFT code, r²SCAN single point with Bader charges (7 atoms, 1,040 k-points): 17 s on 4 vCPUs (AMD EPYC)."]}}